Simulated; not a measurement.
{"formula": "RuS2", "space_group": "Pa-3", "property": "the gap in a hybrid whose share of exact exchange follows the crystal's screening", "method": {"name": "a dielectric-dependent hybrid, starting from the crystal as relaxed in r²SCAN", "program": "dft", "run_in": "DD-r²SCANH with spin–orbit coupling", "in_general": "DD-r²SCANH is r²SCAN with a share 1/ε∞ of exact exchange at every range. Elements beyond Ni bring spin–orbit coupling, except beside some lanthanides. Zero-point motion, narrowing wide gaps by up to 1 eV, is omitted. Allowing for both, over 39 solids (Riemelmoser et al., 2026, Nat. Commun. 17, 8323) its mean error was 0.1 eV for gaps under 4.5 eV and 0.4 above. HSE06 rivals it only below 2 eV. The DFT code gives the permittivity and the levels, and our own scripts find the band edges among them.", "caveats": ["This hybrid has no fitted number, but its authors chose r²SCAN as its base by agreement with measured band gaps, and this crystal may have been among those compared."]}, "notes": ["The DFT code calculated the crystal as relaxed in r²SCAN, with no atom moved, in the dielectric-dependent hybrid DD-r²SCANH, which here is r²SCAN with 6.9% exact exchange at every range.", "That share is the inverse of the electronic permittivity, which by perturbation theory in r²SCAN is 14.5."], "values": {"band_gap_by_DD-r²SCANH_in_eV": 1.31, "excess_of_the_least_direct_gap_over_the_band_gap_by_DD-r²SCANH_in_eV": 0.3, "electronic_permittivity_by_r²SCAN": 14.48}, "structure": {"cell": {"a": 5.632}, "sites": [["Ru", "4a", 0, 0, 0], ["S", "8c", 0.3878, 0.3878, 0.3878]], "relaxed_in": "r²SCAN", "starting_structure": "a measured one from the Crystallography Open Database"}, "notes_on_the_results": {"notes": ["Band gap in DD-r²SCANH, with spin–orbit coupling: 1.31 eV, indirect, from a point near k = (0.45, 0, 0) to Γ. The least direct gap is 1.60 eV, at Γ. Without the coupling the band gap is 1.32 eV. Here k is in the reciprocal axes of the conventional cell."]}, "run_times": {"this_calculation": ["r²SCAN DFPT permittivity and Born charges with their ground state (12 atoms, 128 k-points, 128-point k-mesh for the field's response in a reduced basis): 2.4 min on 16 vCPUs (Intel Xeon).", "r²SCAN-based global hybrid single point, 2 runs (12 atoms, 5×5×5 k-mesh): 14 to 15 s each on 16 vCPUs (AMD EPYC).", "r²SCAN-based global hybrid single point with band energies (12 atoms, 5×5×5 k-mesh, bands at 5 k-points): 2.4 min on 16 vCPUs (Intel Xeon).", "r²SCAN+SOC single point with band energies (12 atoms, 5×5×5 k-mesh, with a search for the band edges over many further k-points): 89 s on 16 vCPUs (Intel Xeon).", "r²SCAN-based global hybrid+SOC single point with band energies (12 atoms, 5×5×5 k-mesh, bands at 1 k-point): 3.0 min on 32 vCPUs (Intel Xeon).", "Together these used 3.4 vCPU-hours."]}}